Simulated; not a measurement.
{"formula": "KNa4Ag3F12", "space_group": "Im-3", "property": "magnetic ground state among collinear orders", "method": {"name": "r²SCAN", "program": "dft", "known_error": "On oxides and halides that come out as metals without a U in our tests, it told rightly whether a magnet has a net moment or is an antiferromagnet in 25 of 44, and gave moments to 32 of 38 that have no magnetic order. Its competing phases and elements may have used any of our builds. Put on one zero, their energies agreed within 0.13 meV per atom in nine of ten, but about one magnetic run in fifty ended in another state."}, "notes": ["The moments are spins alone, and a site's is that within a sphere whose radius is about 0.4 of its atom's shortest bond.", "The polarisation is averaged over about 0.1 eV.", "Without a U, r²SCAN can turn an insulating oxide or halide with moments into a metal.", "r²SCAN can give a metal moments that are too large, or that the real one lacks, and can choose the wrong order."], "caution": "Some of these results are doubtful; see the notes after them.", "values": {"magnetic_order": "ferromagnetic", "kind_of_order_is_decided_in_this_method": false, "net_moment_μB_per_formula_unit": 2.0, "magnetisation_T": 0.083, "site_moments_μB": {"Ag": 0.37, "F": 0.07}, "spin_polarisation_at_fermi_level_percent": 100, "whole_band_gap_of_the_insulating_spin_eV": 2.31, "list_of_orders": [{"order": "parallel spins", "energy_meV_per_magnetic_atom": 0}, {"order": "spins opposed in all of the Ag–Ag pairs at 4.12 Å", "energy_meV_per_magnetic_atom": 0.1}, {"order": "spins opposed in 2/3 of the Ag–Ag pairs at 4.12 Å", "energy_meV_per_magnetic_atom": 0.2}, {"order": "spins opposed in 1/3 of the Ag–Ag pairs at 4.12 Å", "energy_meV_per_magnetic_atom": 0.3}]}, "structure": {"cell": {"a": 8.236}, "sites": [["K", "2a", 0, 0, 0], ["Na", "8c", 0.25, 0.25, 0.25], ["Ag", "6b", 0, 0.5, 0.5], ["F", "24g", 0, 0.1683, 0.3201]], "relaxed_in": "r²SCAN", "starting_structure": "a calculated one from the Alexandria database"}, "ground_state": {"method": "r²SCAN", "program": "dft", "energy_above_hull_meV_per_atom": 2}, "notes_on_the_results": {"notes": ["By their coarse meshes of k-points, the list's energies can be several meV off.", "The magnetic order is undecided, since the lowest states are too close to rank with confidence. One of them has opposed spins and no net moment, and the values are for another.", "This is the lowest state found from five collinear starts. The list's distances and energies, per Ag, are from rougher runs with fewer k-points, on the structure relaxed from parallel spins. With the full k-points, and relaxed only where that promised a gain, the best other state lies 0.1 meV per Ag higher. The list leaves out the state without moments, which lies at +154.", "The ground state's Fermi level lies less than 0.1 eV above a gap of about 1.4 eV, with 2 electrons between them for every 20 atoms, and less than 0.1 eV below a gap of about 0.9 eV, with 1 hole between them for every 20 atoms. It is a half-metal, with its gap in the minority spin."]}}